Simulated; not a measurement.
{"title": "F• breaking the Si–O back bond of (*O)₂SiF₂, from the Si side, on α-cristobalite SiO₂(101) with 4.9 F per nm² (after 1 HF)", "sort": "a radical's attack on a back bond", "process": "chemical etching, by neutral molecules or atoms in a vacuum, with no ions, light or solvent", "equation": "(*O)₂SiF₂ + F(g) → (*O)SiF₃ + *O•", "notation": "A star marks an atom that is bound to the rest of the solid, a dot a dangling bond, and (g) one molecule or atom in the gas.", "surface": "α-cristobalite SiO₂(101) with 4.9 F per nm². The surface had already been through (*O)₃SiF + HF(g) → (*O)₂SiF₂ + *OH. Each earlier step gave the lowest such product that a search found, whatever its barrier.", "molecules": ["F, fluorine atom"], "series": [{"series": "A radical breaks one of a surface atom's bonds (the surface: α-cristobalite SiO₂(101) with 4.9 F per nm²; the site: 1; the bond: to *O (a back bond); the atom's end groups: F₂; the atom's bonds to the solid: 2; the atom that the radical attacks: the reacting one; the earlier steps: 1 × HF)", "what_changes": "the etchant", "here": "F"}, {"series": "A radical breaks one of a surface atom's bonds (the etchant: F; the atom's end groups: F₂; the atom's bonds to the solid: 2; the atom that the radical attacks: the reacting one; the earlier steps: 1 × HF; the kind of bond: one to the solid)", "what_changes": "the surface and its site, and where an atom has unlike bonds the one that breaks", "here": "α-cristobalite SiO₂(101) with 4.9 F per nm²; site 1; (*O)₂SiF₂; bond to *O (a back bond)"}, {"series": "A radical breaks one of a surface atom's bonds (the etchant: F; the surface: α-cristobalite SiO₂(101) with 4.9 F per nm²; the site: 1; the atom's end groups at first: F; the atom that the radical attacks: the reacting one; the kind of bond: one to the solid; the earlier steps' gas: HF)", "what_changes": "the number of earlier steps on that atom", "here": "1, (*O)₂SiF₂, bond to *O (a back bond)"}], "method": {"slab": "The slab was cut from the bulk crystal, with two sheets of tetrahedra. Its lowest layers are held at the bulk's places, and their cut bonds are capped with H. Its top was annealed with the learned potential PET-MAD-S 1.6, and r²SCAN+rVV10 then chose among several forms. For this record DFT relaxed all but the 40 held atoms of the slab's 106 (Si₃₂H₉O₅₆F₉), in a periodic cell of 12.86 by 12.86 Å at 99° (1.63 nm²) that is 25 Å high.", "dft": "Plane-wave PAW DFT, with a cutoff of 570 eV (around which the plane waves fade out), the Γ point alone, Gaussian smearing of 0.01 eV and a dipole correction. Each gas is one molecule in a box, at the same cutoff. Structures were converged on r²SCAN+rVV10's own forces, to 0.03 eV/Å unless a doubt says otherwise, by our optimiser, in which a learned potential only chooses the next point. Each energy is then a single point with a search for lower electronic states, magnetic ones included. The values in HSE06-D3(BJ), rev-vdW-DF2, RPBE and ωB97M-V are such single points on r²SCAN+rVV10's structures, and not those methods' own minima or saddles. RPBE has no dispersion term, so can put a state that dispersion binds, as it does a large adsorbed molecule, far too high.", "search": "Paths were searched with the potential PET-MAD (PET-MAD-S 1.6, learned from r²SCAN without spin), with D3(BJ) added. From 2 choices of reacting atoms it relaxed 104 poses with the bonds half made, tried to climb from 12 of them to saddles, and drove the bonds from 10 other starts, and found 5 paths, repeats included. One of the lowest paths was then tried in DFT. Each saddle has a negative curvature in DFT, and was followed down on both sides. A lower path, or another reaction altogether, may exist. Any barrier between the gas and the path's start wasn't searched for in DFT. Beside those counts, a second search from 26 new starts, with another learned potential, offered DFT one further path. The path that is given came from it. Paths that begin after some other reaction were refused. The lowest product was also sought by a second search, from new starts.", "clusters": "A value “on a cluster” is the slab's in ωB97M-V, plus the named method's less ωB97M-V's on H4F3O2Si2, which is cut from each structure around the reacting atoms, with H on its 4 cut bonds. A gas is its own cluster. Those runs are the DFT code's, all-electron and scalar-relativistic, with the functionals in x2c-TZVPPall with added diffuse functions, and with no counterpoise correction. CCSD(T) is on restricted Hartree–Fock orbitals, with a frozen core and frozen natural orbitals, in x2c-TZVPPall, and MP2 adds the step to x2c-QZVPPall with diffuse functions, without extrapolating. Whatever the cluster leaves out, such as most of a molecule's binding by dispersion, stays the hybrid's. As a test of the cut, the change from r²SCAN+rVV10 to ωB97M-V in the reaction energy differs by 0.06 eV between cluster and slab, or 7% of that value. The lowest product has a cluster of its own, around its reacting atoms and any other changed bonds, which is cut from the surface before the step too. No test of that cut is given.", "zero_point_terms": "They are harmonic, from the vibrations of 7 atoms at and around the reacting bonds, with all the others held.", "warnings": "The optimiser's points go through the program's interface for dynamics, which can warn of a trajectory's energy whenever the search jumps to an unrelated structure. A real change of electronic state at a given structure shows against its single point, and is then listed as a doubt."}, "known_errors": ["For five abstractions of H from silanes and germane by H or Br atoms in the gas, whose measured activation energies are 0.03 to 0.22 eV, r²SCAN+rVV10 and HSE06-D3(BJ) gave no barrier, and CCSD(T) on r²SCAN+rVV10's paths was 67% too low, so all missed our mark. The highest step of one atom's removal didn't predict the measured activation energies of eight whole etches of Si and SiO₂, and missed our mark. Three of those, all by halogens or their atoms, had a stage for which no path to a stable product was found, and the other five were off by 0.8 eV on average (about 80%).", "In a random 44 steps with a whole barrier, a harder search from another seed moved that by a mean 0.04 eV (3%), and lowered no highest saddle by over 0.05 eV, but in two it found only a barrier 0.3 or 0.5 eV (5 or 48%) higher. Of eight with a partial or stray path, it lowered one by 1.05 eV (75% of those barriers' mean). Of 11 with no barrier, it gave a saddle in one. ", "Energies are electronic ones, extrapolated to no smearing, with no zero-point, thermal or entropy terms and no spin–orbit coupling. They hold for this slab and coverage, and the slab's size wasn't varied for this case.", "A surface that earlier steps prepared may not be in its lowest form. ", "A radical's barrier depends on the side from which it comes, and even a harder search can miss the best side. "], "reacting_bonds": {"mechanism_searched": "The radical binds to the reacting Si atom, and the bond parts. An attack on the bond's other atom is another step.", "site_and_mechanism": "directly", "bonds_to_form": ["Si81–F107"], "bonds_to_break": ["Si81–O85"]}, "outcome": "One saddle was found on the path.", "values": [{"quantity": "barrier", "definition": "The energy of the saddle less that of the path's start. That minimum lies above the reactants apart in CCSD(T) on a cluster, so there the rise from the gas is larger.", "eV": {"r²SCAN+rVV10": 0.06, "CCSD(T) on a cluster": 0.25, "HSE06-D3(BJ)": 0.12, "rev-vdW-DF2": -0.01, "RPBE": 0.01, "ωB97M-V": 0.15}, "agreement": "The slab's 4 methods with dispersion lie on both sides of zero, and span 0.16 eV.", "zero_point_term_to_add_eV": {"r²SCAN+rVV10": 0.0}}, {"quantity": "saddle's energy from the gas", "definition": "The energy of the saddle less that of the reactants apart. It's negative where the saddle lies below the gas's level.", "eV": {"r²SCAN+rVV10": -0.31, "CCSD(T) on a cluster": 0.32, "HSE06-D3(BJ)": 0.01, "rev-vdW-DF2": -0.55, "RPBE": -0.21, "ωB97M-V": 0.05}, "agreement": "The slab's 4 methods with dispersion disagree on the sign, and span 0.60 eV, or 194% of r²SCAN+rVV10's value. RPBE, without dispersion, has the same sign as r²SCAN+rVV10. CCSD(T) on a cluster has the opposite sign to r²SCAN+rVV10.", "zero_point_term_to_add_eV": {"r²SCAN+rVV10": 0.01}}, {"quantity": "reverse barrier", "definition": "The energy of the saddle less that of the path's end.", "eV": {"r²SCAN+rVV10": 0.56, "CCSD(T) on a cluster": 0.87, "HSE06-D3(BJ)": 0.59, "rev-vdW-DF2": 0.45, "RPBE": 0.49, "ωB97M-V": 0.67}, "agreement": "The slab's 4 methods with dispersion span 0.22 eV, or 39% of r²SCAN+rVV10's value.", "zero_point_term_to_add_eV": {"r²SCAN+rVV10": -0.01}}, {"quantity": "largest rise", "definition": "Each method's own largest rise from one state to a later one, between the reactants and the products, among the states that it calculated. In r²SCAN+rVV10 it's from the path's start to the saddle.", "eV": {"r²SCAN+rVV10": 0.06, "CCSD(T) on a cluster": 0.32, "HSE06-D3(BJ)": 0.12, "rev-vdW-DF2": 0.0, "RPBE": 0.01, "ωB97M-V": 0.15}, "agreement": "The slab's 4 methods with dispersion span 0.15 eV.", "zero_point_term_to_add_eV": {"r²SCAN+rVV10": 0.0}}, {"quantity": "adsorption energy", "definition": "The energy of the path's start less that of the reactants apart. It's negative where the gas binds, before it reacts. Only places near the reacting sites were searched.", "eV": {"r²SCAN+rVV10": -0.37, "CCSD(T) on a cluster": 0.07, "HSE06-D3(BJ)": -0.12, "rev-vdW-DF2": -0.54, "RPBE": -0.21, "ωB97M-V": -0.11}, "agreement": "The slab's 4 methods with dispersion agree on the sign, and span 0.43 eV, or 116% of r²SCAN+rVV10's value. RPBE, without dispersion, has the same sign as r²SCAN+rVV10. CCSD(T) on a cluster has the opposite sign to r²SCAN+rVV10.", "zero_point_term_to_add_eV": {"r²SCAN+rVV10": 0.02}}, {"quantity": "reaction energy", "definition": "The energy of the path's end less that of the reactants apart. It's negative where the step releases energy. The product is the minimum in which this path ends, and may not be the lowest.", "eV": {"r²SCAN+rVV10": -0.87, "CCSD(T) on a cluster": -0.55, "HSE06-D3(BJ)": -0.59, "rev-vdW-DF2": -0.99, "RPBE": -0.7, "ωB97M-V": -0.62}, "agreement": "The slab's 4 methods with dispersion agree on the sign, and span 0.40 eV, or 46% of r²SCAN+rVV10's value. RPBE, without dispersion, has the same sign as r²SCAN+rVV10.", "zero_point_term_to_add_eV": {"r²SCAN+rVV10": 0.03}}, {"quantity": "reaction energy to the lowest product found", "definition": "The same equation's energy, to the lowest product of a separate search over sites and conformers, which a learned potential proposed and DFT relaxed. No path to that product was calculated. This case's series take this value. Its route or site: directly. In it O78 is bonded to Si54; Si81 is bonded to F101, F105, F107 and O85; F107 is bonded to Si81.", "eV": {"r²SCAN+rVV10": -1.07, "CCSD(T) on a cluster": -0.8, "HSE06-D3(BJ)": -0.86, "rev-vdW-DF2": -1.22, "RPBE": -1.12, "ωB97M-V": -0.87}, "agreement": "The slab's 4 methods with dispersion agree on the sign, and span 0.36 eV, or 34% of r²SCAN+rVV10's value. RPBE, without dispersion, has the same sign as r²SCAN+rVV10."}], "rate_constants": {"about": "log₁₀ of rates in s⁻¹ over one saddle at one site, by harmonic transition-state theory. Each takes its method's energies, and r²SCAN+rVV10's quantum vibrations of the atoms that the zero-point terms cover, with those under 50 cm⁻¹ raised to that. The spread is that of the methods with dispersion. It isn't the whole error, since tunnelling, other paths, anharmonic motion and the other atoms' entropy are left out. None is given where a barrier is too low for the theory, or from a molecule that the method binds by under 3kT. They haven't been checked against measurements, and aren't rates of growth or etching.", "tables": [{"of": "From the gas over the saddle. It's for a free site and an ideal gas at 1 Torr, and holds while adsorbed molecules mostly desorb again. None is given where they would mostly fill the site.", "rates": [{"celsius": 25, "log10_per_second": {"r²SCAN+rVV10": null, "CCSD(T) on a cluster": -1.6, "HSE06-D3(BJ)": 3.8, "rev-vdW-DF2": null, "RPBE": null, "ωB97M-V": 3.1}}, {"celsius": 250, "log10_per_second": {"r²SCAN+rVV10": null, "CCSD(T) on a cluster": 0.9, "HSE06-D3(BJ)": 3.9, "rev-vdW-DF2": null, "RPBE": null, "ωB97M-V": 3.5}}, {"celsius": 600, "log10_per_second": {"r²SCAN+rVV10": null, "CCSD(T) on a cluster": 2.2, "HSE06-D3(BJ)": 4.0, "rev-vdW-DF2": null, "RPBE": null, "ωB97M-V": 3.8}}]}, {"of": "From the path's start over the saddle. The molecule can desorb instead, so this doesn't rank gases by how readily they react.", "rates": [{"celsius": 25, "log10_per_second": {"r²SCAN+rVV10": 11.1, "CCSD(T) on a cluster": null, "HSE06-D3(BJ)": 10.1, "rev-vdW-DF2": null, "RPBE": null, "ωB97M-V": 9.5}}, {"celsius": 250, "log10_per_second": {"r²SCAN+rVV10": 11.5, "CCSD(T) on a cluster": null, "HSE06-D3(BJ)": null, "rev-vdW-DF2": null, "RPBE": null, "ωB97M-V": null}}, {"celsius": 600, "log10_per_second": {"r²SCAN+rVV10": 11.7, "CCSD(T) on a cluster": null, "HSE06-D3(BJ)": null, "rev-vdW-DF2": null, "RPBE": null, "ωB97M-V": null}}]}, {"of": "Backwards from the path's end over the saddle.", "rates": [{"celsius": 25, "log10_per_second": {"r²SCAN+rVV10": 3.3, "CCSD(T) on a cluster": -2.0, "HSE06-D3(BJ)": 2.7, "rev-vdW-DF2": 5.2, "RPBE": 4.4, "ωB97M-V": 1.4}, "spread_in_decades": 7.2}, {"celsius": 250, "log10_per_second": {"r²SCAN+rVV10": 7.3, "CCSD(T) on a cluster": 4.3, "HSE06-D3(BJ)": 7.0, "rev-vdW-DF2": 8.4, "RPBE": 8.0, "ωB97M-V": 6.2}, "spread_in_decades": 4.1}, {"celsius": 600, "log10_per_second": {"r²SCAN+rVV10": 9.5, "CCSD(T) on a cluster": 7.7, "HSE06-D3(BJ)": 9.3, "rev-vdW-DF2": 10.1, "RPBE": 9.9, "ωB97M-V": 8.8}, "spread_in_decades": 2.4}]}]}, "notes": ["DFT's first search ran out of steps or time with its best path's top at +0.11 eV from the reactants apart in r²SCAN+rVV10. It then tried the proposed paths whose lower saddles it had converged but not followed. This record gives the second path. The first's end, which may have reacted further, lies at -1.06 eV."], "states": {"about": "All of these are r²SCAN+rVV10's, unless a key names another method. An atom's number is its place in the cell, and a bonded neighbour is any atom within about 1.3 times the sum of the covalent radii, which at a saddle can be a mere contact. Energies count from the surface before the step, with any arriving gas far away. An imaginary wavenumber is from DFT's curvature along a direction that the optimiser's model gave, so its size is a lower limit. Atoms' moments are Hirshfeld's. A slab's gap and edges are those of the whole thin slab at its k-points, surface states and underside included, so they aren't the material's own. The dipole is the whole cell's, and is positive where its positive end is on top.", "in_order": [{"state": "the surface before the step", "is": "a minimum", "lengths_Å": {"Si81–O85": 1.6}, "bonded_neighbours_Å": {"Si81": "F101 1.57, F105 1.58, O78 1.59, O85 1.60", "O85": "Si81 1.60, Si61 1.61"}, "bader_charges_e": {"Si81": 3.39, "O85": -1.68}, "gap_eV": {"r²SCAN+rVV10": 7.0, "HSE06-D3(BJ)": 8.18}, "band_edges_from_the_vacuum_eV": {"r²SCAN+rVV10": {"highest_filled": -9.27, "lowest_empty": -2.26}, "HSE06-D3(BJ)": {"highest_filled": -10.19, "lowest_empty": -2.01}}, "dipole_e_Å": -0.98, "angles_deg": {"Si81–O85–Si61": 148}}, {"state": "the arriving gas", "is": "an atom of F", "bonded_neighbours_Å": {"F107": "none"}, "bader_charges_e": {"F107": 0.0}, "moments_muB": {"molecule": 1.0, "F107": 1.0}}, {"state": "the path's start", "is": "a minimum", "energy_eV": -0.37, "lengths_Å": {"Si81–F107": 2.78, "Si81–O85": 1.62}, "bonded_neighbours_Å": {"Si81": "F101 1.56, F105 1.57, O78 1.59, O85 1.62", "O85": "Si81 1.62, Si61 1.63", "F107": "none"}, "bader_charges_e": {"Si81": 3.39, "O85": -1.5, "F107": -0.21}, "moments_muB": {"cell": 1.0, "F107": 0.76, "O85": 0.22}, "gap_eV": {"r²SCAN+rVV10": 2.14, "HSE06-D3(BJ)": 3.73}, "dipole_e_Å": -1.11}, {"state": "the saddle", "is": "a saddle", "energy_eV": -0.31, "lengths_Å": {"Si81–F107": 2.19, "Si81–O85": 1.64}, "angles_deg": {"O85–Si81–F107": 61}, "imaginary_wavenumber_per_cm": 136, "bonded_neighbours_Å": {"Si81": "F101 1.56, F105 1.57, F107 2.19, O78 1.61, O85 1.64", "O85": "Si81 1.64, Si61 1.64", "F107": "Si81 2.19"}, "bader_charges_e": {"Si81": 3.39, "O85": -1.41, "F107": -0.32}, "moments_muB": {"cell": 1.0, "F107": 0.63, "O85": 0.32}, "gap_eV": {"r²SCAN+rVV10": 1.88, "HSE06-D3(BJ)": 3.41}, "dipole_e_Å": -1.13}, {"state": "the path's end", "is": "a minimum", "energy_eV": -0.87, "lengths_Å": {"Si81–F107": 1.57, "Si81–O85": 2.7}, "bonded_neighbours_Å": {"Si81": "F101 1.56, F107 1.57, F105 1.58, O78 1.60", "O85": "Si61 1.64", "F107": "Si81 1.57"}, "bader_charges_e": {"Si81": 3.39, "O85": -0.92, "F107": -0.85}, "moments_muB": {"cell": 1.0, "O85": 0.81}, "gap_eV": {"r²SCAN+rVV10": 1.88, "HSE06-D3(BJ)": 3.53}, "dipole_e_Å": -1.04}]}, "structures": {"about": "Positions in Å of the reacting groups and the atoms that hold them, with the vacuum along +z. The minima and saddles are r²SCAN+rVV10's. The slab is periodic in its plane, so two bonded atoms may be printed a cell apart.", "the path's start": "Si61 7.47 13.99 11.81; O78 3.80 13.27 12.40; Si81 4.96 13.20 13.49; O85 6.41 13.22 12.77; F101 4.82 14.42 14.46; F105 4.83 11.87 14.30; F107 7.53 13.49 14.50", "the saddle": "Si61 7.45 14.00 11.81; O78 3.81 13.29 12.41; Si81 4.93 13.21 13.56; O85 6.34 13.22 12.71; F101 4.66 14.46 14.46; F105 4.68 11.83 14.28; F107 6.84 13.20 14.65", "the path's end": "Si61 7.51 13.91 11.76; O78 3.75 13.30 12.49; Si81 4.20 13.23 14.02; O85 6.60 13.02 12.81; F101 2.97 13.34 14.98; F105 4.82 11.81 14.32; F107 5.16 14.41 14.41"}, "run_times": ["search for the lowest product with the learned potential PET-MAD and D3(BJ), 2 runs (106 to 107 atoms): 204 to 330 s each on 16 vCPUs (AMD EPYC, Intel Xeon).", "r²SCAN+rVV10 relaxation, with the learned potential PET-MAD choosing the steps, 8 runs (104 to 107 atoms): 33 to 552 s each on 16 vCPUs (AMD EPYC, Intel Xeon).", "r²SCAN+rVV10 single point, with a search for lower electronic states, 14 runs (104 to 107 atoms): 35 to 483 s each on 16 vCPUs (AMD EPYC, Intel Xeon, Intel Xeon 6975P-C, Intel Xeon Platinum 8375C).", "r²SCAN+rVV10 relaxation of a molecule in the DFT code, with the learned potential PET-MAD choosing the steps, 2 runs (1 to 2 atoms): 11 to 19 s each on 8 vCPUs (AMD EPYC).", "r²SCAN+rVV10 single point of a molecule in the DFT code, with a search for lower electronic states, 2 runs (1 to 2 atoms): 17 to 22 s each on 8 vCPUs (AMD EPYC).", "relaxations with the learned potential PET-MAD and D3(BJ) (106 atoms): 212 s on 8 vCPUs (Intel Xeon).", "search for the step's paths with the learned potential PET-MAD and D3(BJ) (107 atoms): 2,889 s on 16 vCPUs (AMD EPYC).", "starts for a second search with the learned potential PET-MAD and D3(BJ) (107 atoms): 423 s on 8 vCPUs (AMD EPYC).", "searches for saddles and their ends with a learned potential, and not DFT (107 atoms): 29 s on one shared H100.", "single points on a second search's paths with the learned potential PET-MAD and D3(BJ) (107 atoms): 53 s on 4 vCPUs (AMD EPYC).", "r²SCAN+rVV10 search for saddles and their ends in the DFT code, with the learned potential PET-MAD choosing the steps, 2 runs (107 atoms): 928 to 10,086 s each on 16 vCPUs (AMD EPYC).", "first guesses at the step's saddles with the learned potential PET-MAD and D3(BJ) (107 atoms): 268 s on 16 vCPUs (Intel Xeon).", "relaxations with a learned potential, and not DFT (107 atoms): 24 s on one shared H100.", "checks of the proposed structures with the learned potential PET-MAD and D3(BJ) (107 atoms): 21 s on 8 vCPUs (Intel Xeon).", "rev-vdW-DF2 single point of a molecule in the DFT code, with a search for lower electronic states (1 atoms): 17 s on 8 vCPUs (AMD EPYC).", "RPBE single point of a molecule in the DFT code, with a search for lower electronic states (1 atoms): 8 s on 8 vCPUs (AMD EPYC).", "HSE06-D3(BJ) single point of a molecule in the DFT code, with a search for lower electronic states (1 atoms): 10 s on 8 vCPUs (AMD EPYC).", "rev-vdW-DF2 single point, with a search for lower electronic states, 2 runs (106 to 107 atoms): 38 to 58 s each on 16 vCPUs (AMD EPYC).", "RPBE single point, with a search for lower electronic states, 2 runs (106 to 107 atoms): 24 to 43 s each on 16 vCPUs (AMD EPYC).", "HSE06-D3(BJ) single point, with a search for lower electronic states (106 atoms): 12 s on one H200.", "rev-vdW-DF2 single points on 3 structures in the DFT code, with a search for lower electronic states, 2 runs (107 atoms): 185 to 274 s each on 16 vCPUs (AMD EPYC, Intel Xeon 6975P-C).", "RPBE single points on 3 structures in the DFT code, with a search for lower electronic states, 2 runs (107 atoms): 102 to 211 s each on 16 vCPUs (AMD EPYC, Intel Xeon 6975P-C).", "HSE06-D3(BJ) single points on 3 structures in the DFT code, with a search for lower electronic states, 2 runs (107 atoms): 47 to 48 s each on one H100.", "r²SCAN+rVV10 force constants by finite differences in the DFT code, 8 runs (106 to 107 atoms): 221 to 1,519 s each on 16 vCPUs (AMD EPYC, Intel Xeon 6975P-C).", "r²SCAN+rVV10 force constants by finite differences in the DFT code (1 atoms): 24 s on 8 vCPUs (AMD EPYC).", "HSE06-D3(BJ) single point, with a search for lower electronic states (107 atoms): 211 s on 16 vCPUs (AMD EPYC).", "ωB97M-V single point, with a search for lower electronic states, 2 runs (106 to 107 atoms): 692 to 2,195 s each on 16 vCPUs (AMD EPYC, Intel Xeon).", "ωB97M-V single point of a molecule in the DFT code, with a search for lower electronic states (1 atoms): 30 s on 8 vCPUs (AMD EPYC).", "ωB97M-V single points on 3 structures in the DFT code, with a search for lower electronic states (107 atoms): 96 s on one H100.", "single points of a molecule or a capped cluster in HSE06-D3(BJ), ωB97M-V, r²SCAN+rVV10, in a triple-zeta basis, in the DFT code, 7 runs (1 to 11 atoms): 3 to 50 s each on 8 vCPUs (AMD EPYC, AMD EPYC 9755, Intel Xeon).", "CCSD(T) of a molecule or a capped cluster in a triple-zeta basis, with MP2 in a quadruple-zeta one, in the DFT code, 6 runs (10 to 11 atoms): 26 to 292 s each on 16 vCPUs (AMD EPYC, AMD EPYC 9755, Intel Xeon, Intel Xeon 6975P-C).", "CCSD(T) of a molecule or a capped cluster in a triple-zeta basis, with MP2 in a quadruple-zeta one, in the DFT code (1 atoms): 5 s on 8 vCPUs (AMD EPYC)."]}